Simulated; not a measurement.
{"formula": "Cs5GeAs3", "space_group": "Pnma", "property": "Bader charges", "method": {"name": "r²SCAN+rVV10, with Bader's analysis of the density", "program": "our DFT code", "known_error": "In our tests on over 100 crystals, our DFT code's and VASP's mean charges of an element differed by 0.01 e in the median, and by about 0.3 e at most, in perchlorates, where our DFT code's match a calculation with all the electrons."}, "notes": ["A Bader charge is not an oxidation state: in a salt it's usually smaller, and in an alloy it also counts how the atoms share the space.", "Our own script averages the atoms' charges, and gives any maximum of the density on a bond between two like atoms of a non-metal or metalloid to those atoms."], "caution": "The crystal's structure or ground state is in some doubt; see the notes after the results.", "values": {"mean_charges_e": {"Cs": 0.69, "Ge": 0.2, "As": -1.22}, "mean_basin_volumes_Å3": {"Cs": 38.2, "Ge": 22.8, "As": 44.0}}, "structure": {"cell": {"a": 14.494, "b": 6.025, "c": 15.837}, "sites": [["Cs", "4c", 0.0504, 0.25, 0.1587], ["Cs", "4c", 0.0644, 0.25, 0.4536], ["Cs", "4c", 0.1233, 0.25, 0.6876], ["Cs", "4c", 0.2786, 0.25, 0.2971], ["Cs", "4c", 0.3554, 0.25, 0.5503], ["Ge", "4c", 0.2614, 0.25, 0.9332], ["As", "4c", 0.0999, 0.25, 0.9135], ["As", "4c", 0.3098, 0.25, 0.0752], ["As", "4c", 0.369, 0.25, 0.8198]], "relaxed_in": "r²SCAN+rVV10", "starting_structure": "a measured one from the Crystallography Open Database"}, "ground_state": {"method": "r²SCAN+rVV10", "program": "our DFT code", "energy_above_hull_meV_per_atom": 0, "magnetic_order": "none"}, "notes_on_the_results": {"notes": ["The remaining notes are on the crystal's structure and ground state.", "At its size, the gap in r²SCAN+rVV10 is typically 20 to 40% too narrow, by our tests, and can be under half the real one."]}, "run_times": {"this_property": ["Our DFT code, r²SCAN+rVV10 single point with Bader charges (36 atoms, 36 k-points): 68 s on 16 vCPUs (Intel Xeon)."]}}